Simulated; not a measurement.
{"formula": "ZnGeP2", "space_group": "P-4m2", "property": "electronic permittivity and Born charges", "method": {"name": "HSE06 perturbation theory, with the ions held, on the structure from r²SCAN", "program": "dft", "known_error": "In our tests of HSE06 on 19 crystals without moments, the electronic permittivity was typically 2% from the measured one, and at worst 35% too low."}, "notes": ["The indices and the reflectance, at normal incidence, hold well below the gap and above the vibrations, and the polarisability is by Clausius and Mossotti's relation. A single permittivity is a mean over directions, and the single index and the reflectance follow from the mean electronic permittivity. The principal indices are listed lowest first, and the birefringence is their spread.", "Tensors have x along a and y in the plane of a and b, and a Born tensor is that of the atom at its site's listed position, with a row for each direction of the field.", "The structure's stability wasn't tested in HSE06."], "caution": "Some of these results are doubtful; see the notes after them.", "values": {"electronic_permittivity": 9.88, "refractive_index": 3.14, "principal_refractive_indices": [3.134, 3.134, 3.159], "birefringence": 0.025, "reflectance_below_the_gap": 0.267, "electronic_polarisability_Å3_per_formula_unit": 14.2, "electronic_permittivity_tensor": [[9.82, 0, 0], [0, 9.82, 0], [0, 0, 9.98]], "born_charges_e": [{"site": "Zn", "mean": 1.54, "tensor": [[1.39, 0, 0], [0, 1.39, 0], [0, 0, 1.85]]}, {"site": "Ge", "mean": 2.17, "tensor": [[2.34, 0, 0], [0, 2.34, 0], [0, 0, 1.81]]}, {"site": "P", "mean": -1.85, "tensor": [[-2.09, 0, 0], [0, -1.65, 0], [0, 0, -1.83]]}]}, "measured": ["Measured on ZnGeP2 (chalcopyrite, I-42d): electronic permittivity 10.07.", "Measured on ZnGeP2 (I-42d): refractive index 3.14 (at 2300 nm).", "Measured on ZnGeP2 (chalcopyrite, I-42d): refractive index 3.09.", "Measured on ZnGeP2 (I-42d): size of the birefringence 0.0397 (single crystal, long-infrared value).", "Measured on ZnGeP2 (I-42d): size of the birefringence 0.039 (single crystal, positive (ne > no))."], "structure": {"cell": {"a": 3.806, "c": 5.483}, "sites": [["Zn", "1a", 0, 0, 0], ["Ge", "1c", 0.5, 0.5, 0.5], ["P", "2g", 0, 0.5, 0.247]], "relaxed_in": "r²SCAN", "starting_structure": "a calculated one from the Materials Project"}, "ground_state": {"method": "r²SCAN", "program": "dft", "energy_above_hull_meV_per_atom": 28, "magnetic_order": "none"}, "notes_on_the_results": {"notes": ["Where the gap without exact exchange is narrow or closed, as it is here, HSE06's electronic permittivity can be far off.", "The remaining notes are on the crystal's structure and ground state.", "The crystal lies 28 meV per atom above another structure of this formula, a measured one (COD 2310649) in space group I-42d.", "In r²SCAN, a gap as narrow as this crystal's is often half the real one, or less."]}, "run_times": {"this_property": ["HSE06 single point (4 atoms, 96 k-points): 10 s on 16 vCPUs (AMD EPYC).", "HSE06 DFPT permittivity and Born charges with their ground state (4 atoms, 96 k-points, 1,960-point k-mesh for the field's response in a reduced basis, 5,600-point k-mesh for the sum of the electric susceptibility, 48-point k-mesh for the exact exchange in that response): 5.9 min on 16 vCPUs (AMD EPYC).", "Together these used 97 vCPU-minutes."]}}